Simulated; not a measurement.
{"formula": "CuAsO2", "space_group": "C2", "property": "spontaneous polarisation and its reversal", "method": {"name": "r²SCAN, by the Berry phase along a path from a relaxed non-polar structure, at 0 K", "program": "The DFT code, with our own scripts for that structure, the path, the branch and the barrier", "known_error": "No measurement tests this route's polarisation, but those of 22 ferroelectric phases were typically 28% from the measured ones in our tests."}, "notes": ["The polarisation by this route is the change from the reference, a non-polar structure halfway to the reversed crystal, on the one branch that the Berry phase follows over 7 points of a path from there to the crystal, which are interpolated and not relaxed. It is the charge that this route carries, and one that moves other atoms, or turns whole molecules, can give another size or the opposite sign.", "The reference was relaxed with its symmetry held, and is given with its own axes, origin and order of sites.", "The shifts of the crystal's sites run from the reference to the crystal, and are measured from the mean of the O atoms.", "The reference is the top of the path. Another route could be easier.", "The ideal field comes from the path's steepest slope of the energy against the polarisation, with the whole crystal turning over at once. Real crystals switch at far lower fields, by moving the walls between domains, if they don't break down first.", "Of three far references that were found, DFT was given only the two that a learned potential, PET-OMat, chose after relaxing each itself. No value here is the potential's.", "References were sought only in the crystal's primitive cell. An antipolar order that needs a larger cell wasn't tried, and could lie far lower, even below the crystal.", "The remaining notes are on the crystal's structure and ground state.", "r²SCAN binds monovalent Cu in oxides too weakly against divalent Cu and the metal, by about 0.1 eV for each Cu atom in our test against measurement. So it makes Cu₂O unstable against CuO and Cu, though the real one is stable.", "r²SCAN puts Cu's and Ag's filled d levels too high, so such a compound's gap is typically 0.8 to 1.5 eV too narrow, and can close."], "caution": "Some of these results are doubtful; see the notes after them.", "values": {"spontaneous_polarisation_μC_per_cm2": null, "switching_barrier_upper_bound_meV_per_atom": 69.3, "polar_well_depth_upper_bound_meV_per_atom": 69.3, "ideal_switching_field_upper_bound_MV_per_cm": 27.2, "polarisation_by_this_route_μC_per_cm2": 72.1, "its_components_along_the_axes_μC_per_cm2": {"b": 72.1}, "quanta_between_branches_μC_per_cm2": {"b": 65.2}, "shifts_along_the_polarisation_Å": {"Cu": 0.66, "As": 0.63, "O1": 0.1, "O2": -0.1}, "reference_band_gap_eV": 2.07, "reference_energy_above_the_crystal_meV_per_atom": 69.3, "reference_structure": {"space_group": "C2/m", "cell": {"a": 8.81, "b": 3.963, "c": 6.624, "beta": 112.91}, "sites": [["Cu", "4i", 0.1276, 0, 0.3396], ["As", "4i", 0.1484, 0, 0.8202], ["O", "4i", 0.2712, 0, 0.6698], ["O", "4i", 0.2938, 0, 0.1061]]}}, "structure": {"cell": {"a": 8.594, "b": 4.775, "c": 6.131, "beta": 111.03}, "sites": [["Cu", "4c", 0.1318, 0, 0.3233], ["As", "4c", 0.1462, 0.9941, 0.8204], ["O", "4c", 0.2426, 0.3825, 0.3442], ["O", "4c", 0.2411, 0.3423, 0.8921]], "relaxed_in": "r²SCAN", "starting_structure": "a calculated one from the Alexandria database"}, "ground_state": {"method": "r²SCAN", "program": "dft", "energy_above_hull_meV_per_atom": 73, "magnetic_order": "none"}, "notes_on_the_results": {"notes": ["The polarisation is given as this route's and not as the crystal's, since the route breaks covalent bonds of As and O, and so doesn't show that a field could reverse the crystal.", "The path has a gap at every point that was calculated.", "Another reference, in space group P-1, lies 205 meV per atom above the crystal. Its unrelaxed path's barrier is 415 meV per atom. By that route the polarisation would be 58.2 μC/cm² along −b, since other atoms end in other places, and so more or less charge is carried across the crystal.", "The search went on to far references, which take a large shear, or a shift of over 1.2 Å for some atom or 0.56 Å as a root mean square. Their paths' values are printed only for comparison, since a real crystal may well not switch by so long a route.", "A far one, in space group C222_1, lies 119 meV per atom above the crystal. Its unrelaxed path's barrier is 182 meV per atom, and it carries 58.2 μC/cm².", "A far one, in space group Imma, lies 250 meV per atom above the crystal. Its unrelaxed path's barrier is 311 meV per atom, and it carries 58.2 μC/cm²."]}, "run_times": {"this_property": ["r²SCAN relaxation, 8 runs (8 atoms): from 9 s (100 k-points, 2 steps) to 70 s (80 k-points, 20 steps) on 4 vCPUs (Intel Xeon), summing to 3.7 min.", "r²SCAN relaxation, 2 runs (8 atoms): 13 s (384 k-points, 2 steps) and 24 s (90 k-points, 15 steps) on 16 vCPUs (Intel Xeon).", "r²SCAN single point, 3 runs (8 atoms): from 13 s (384 k-points) to 18 s (400 k-points) on 4 vCPUs (Intel Xeon), summing to 48 s.", "r²SCAN single point with band energies, 12 runs (8 atoms): from 9 s (100 k-points, bands at 15 k-points) to 20 s (6×6×6 k-mesh, bands at 188 k-points) on 4 vCPUs (Intel Xeon), summing to 2.8 min.", "r²SCAN single point with band energies (8 atoms, 180 k-points, bands at 544 k-points): 18 s on 16 vCPUs (Intel Xeon).", "r²SCAN single point with Berry-phase polarisation, 20 runs (8 atoms): from 25 s (448 k-points) to 53 s (9×9×9 k-mesh) on 4 vCPUs (Intel Xeon), summing to 12 min.", "r²SCAN single point with Berry-phase polarisation, 14 runs (8 atoms): from 13 s (9×9×9 k-mesh) to 37 s (648 k-points) on 16 vCPUs (Intel Xeon), summing to 5.5 min.", "The learned potential PET-OMat, screening of polarisation-switching paths (8 atoms, 3 paths): 15 s on 4 vCPUs (Intel Xeon).", "Together these used 3.0 vCPU-hours."]}}